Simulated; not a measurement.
{"formula": "ScZr6Zn2", "space_group": "C2/m", "property": "electric field gradients and quadrupole couplings", "method": {"name": "r²SCAN", "program": "dft", "known_error": "In our tests on 74 crystals, 83 quadrupole couplings of various elements lay typically 10% from the measured ones, and within 25% four times in five, though small ones can be far off."}, "notes": ["The gradients are for atoms at rest. Vzz is the tensor's principal value of largest size. A coupling is the size of eQVzz/h, for the isotope's tabulated quadrupole moment Q (Stone, IAEA, INDC(NDS)-0833, 2021). A site's number counts its element's sites in the structure's order."], "caution": "Some of these results are doubtful; see the notes after them.", "values": {"sites": {"Sc": {"Vzz_1e21_V_per_m2": -1.83, "asymmetry": 0.1, "Vzz_axis": "at 83° to its shortest bond (to Zn)", "isotope": "45Sc", "quadrupole_coupling_size_MHz": 9.71, "highest_NQR_line_MHz": 2.08}, "Zr1": {"Vzz_1e21_V_per_m2": -2.53, "asymmetry": 0.25, "isotope": "91Zr", "quadrupole_coupling_size_MHz": 10.8, "highest_NQR_line_MHz": 3.19}, "Zr2": {"Vzz_1e21_V_per_m2": 4.41, "asymmetry": 0.71, "isotope": "91Zr", "quadrupole_coupling_size_MHz": 18.8, "highest_NQR_line_MHz": 5.2}, "Zr3": {"Vzz_1e21_V_per_m2": 5.39, "asymmetry": 0.61, "isotope": "91Zr", "quadrupole_coupling_size_MHz": 22.9, "highest_NQR_line_MHz": 6.48}, "Zn": {"Vzz_1e21_V_per_m2": -2.06, "asymmetry": 0.1, "isotope": "67Zn", "quadrupole_coupling_size_MHz": 6.07, "highest_NQR_line_MHz": 1.82}}}, "structure": {"cell": {"a": 11.642, "b": 3.273, "c": 10.587, "beta": 107.1}, "sites": [["Sc", "2a", 0, 0, 0], ["Zr", "4i", 0.0154, 0, 0.3478], ["Zr", "4i", 0.3114, 0, 0.124], ["Zr", "4i", 0.3092, 0, 0.4095], ["Zn", "4i", 0.3638, 0, 0.7981]], "relaxed_in": "r²SCAN", "starting_structure": "a calculated one from the Alexandria database"}, "ground_state": {"method": "r²SCAN", "program": "dft", "energy_above_hull_meV_per_atom": 65, "magnetic_order": "none"}, "notes_on_the_results": {"notes": ["At Zr1, Zr2, Zr3 and Zn, a coarser mesh of k-points may change the gradient by up to a quarter, or by 0.04 × 10²¹ V/m² where it is small."]}, "run_times": {"this_property": ["r²SCAN single point with electric field gradients, 2 runs (9 atoms): 16 s (960 k-points) and 35 s (2,352 k-points) on 16 vCPUs (AMD EPYC)."]}}